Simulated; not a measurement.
{"formula": "TiCoPtZn", "space_group": "F-43m", "property": "surface energy and work function", "of": {"face": "(1 1 1)", "terminations": ["half a plane of Co, with Zn at 0.87 Å beneath it as cut", "half a plane of Co, with Ti at 0.87 Å beneath it as cut"]}, "method": {"name": "r²SCAN on a slab", "program": "dft", "known_error": "In our r²SCAN tests on four faces of Fe and Ni, work functions were 0.25 to 1.0 eV too low, and Fe's mean surface energy matched measurement; other magnets' are untested."}, "notes": ["The slab was started in the crystal's magnetic order, and no other was tried at the face.", "The surface stress is rough: in our test on one face of a metal, it went from 0.8 to 1.9 N/m with the mesh and the thickness.", "The moments are sizes, for each element's outermost atoms, however deep those lie. Each is within a sphere whose radius is about 0.4 of its atom's shortest bond, so a change in that bond at the face changes the value by that alone.", "The cut leaves half of one plane on each side, and a face that ends in a whole plane can have very different values.", "The cut breaks 19.0 Co–Pt (3.02 Å), 19.0 Ti–Zn (3.02 Å), 12.7 Co–Zn (2.61 Å), 12.7 Ti–Co (2.61 Å), 6.3 Pt–Zn (2.61 Å) and 6.3 Ti–Pt (2.61 Å) bonds per nm², for the two new faces together.", "The slab's two sides differ, so its energy and stress are their means, and any pair of numbers is in the order of the terminations.", "The slab is bare and stoichiometric. A learned potential (PET-OMat) chose its cut and starting positions, from which r²SCAN relaxed it, with its middle held. A reconstruction may have been missed, and no other thickness was tried.", "The values leave out spin–orbit coupling.", "The remaining notes are on the crystal's structure and ground state.", "r²SCAN can give a metal moments that are too large, or that the real one lacks, and can choose the wrong order."], "caution": "The crystal's structure or ground state is in some doubt; see the notes after the results.", "structure": {"cell": {"a": 6.035}, "sites": [["Ti", "4a", 0, 0, 0], ["Co", "4c", 0.25, 0.25, 0.25], ["Pt", "4d", 0.75, 0.75, 0.75], ["Zn", "4b", 0.5, 0.5, 0.5]], "relaxed_in": "r²SCAN", "starting_structure": "a calculated one from the Alexandria database", "slab": {"atoms": 24, "thickness_A": 10.5, "surface_cell": {"a": 4.27, "b": 7.39, "gamma": 90.0}}}, "values": {"mean_surface_energy_J_per_m2": 2.24, "work_function_eV": [4.07, 3.75], "mean_tensile_surface_stress_averaged_over_directions_N_per_m": 0.9, "outer_atoms_move_out_from_slab_middle_A": [{"Co": -0.27}, {"Co": -0.27}], "moment_within_spheres_of_topmost_atoms_μB": [{"Co": 1.79}, {"Co": 1.85}], "their_moment_within_spheres_in_the_crystal_μB": [{"Co": 1.59}, {"Co": 1.59}]}, "ground_state": {"method": "r²SCAN", "program": "dft", "energy_above_hull_meV_per_atom": 0, "magnetic_order": "antiferromagnetic"}, "notes_on_the_results": {"notes": ["Another cut of this face gives 2.32 J/m², as the mean of its two sides.", "The remaining notes are on the crystal's structure and ground state.", "The crystal's relaxation moved far from the starting structure.", "The crystal's relaxation began in space group I-4m2 with 4 atoms in the primitive cell, and ended within 0.03 Å of the higher symmetry of space group F-43m."]}, "run_times": {"this_property": ["The learned potential PET-OMat, first guess at the structure, which DFT may not use (8 atoms): 16 s on 4 vCPUs (Intel Xeon).", "The learned potential PET-OMat, screening and relaxations of candidate slabs, 3 runs (at most 96 atoms): from 22 s (1 face) to 99 s (8 faces) on 16 vCPUs (AMD EPYC), summing to 3.0 min.", "r²SCAN relaxation in a fixed cell, 6 runs (spin-polarised, cell with vacuum): from 75 s (16 atoms, 81 k-points, 5 steps) to 3.8 min (24 atoms, 45 k-points, 5 steps) on 16 vCPUs (Intel Xeon), summing to 14 min.", "r²SCAN single point, 10 runs (spin-polarised): from 41 s (8 atoms, 1,859 k-points) to 5.3 min (24 atoms, 104 k-points, cell with vacuum) on 16 vCPUs (Intel Xeon), summing to 24 min.", "Together these used 11 vCPU-hours.", "These runs were for 6 cuts of its faces together."]}}